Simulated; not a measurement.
{"formula": "Ni2TiSn", "space_group": "Cmcm", "property": "band gap", "method": {"name": "HSE06, without phonons or spin–orbit coupling", "program": "dft", "known_error": "In our tests HSE06 closed several narrow gaps, of up to 0.3 eV, and an optical one of 0.75 eV. A zero can also be false where the real crystal has a lower symmetry."}, "caution": "The crystal's structure or ground state is in some doubt; see the notes after the results.", "structure": {"cell": {"a": 5.76, "b": 9.351, "c": 4.248}, "sites": [["Ni", "8g", 0.234, 0.0901, 0.25], ["Ti", "4c", 0, 0.867, 0.25], ["Sn", "4c", 0, 0.3496, 0.25]], "relaxed_in": "r²SCAN", "starting_structure": "a calculated one from the Open Quantum Materials Database"}, "values": {"band_gap_eV": 0.0, "band_gap_with_spin_orbit_eV": null}, "measured": ["Measured on TiNi2Sn (Heusler, Fm-3m): band gap 0 eV (a metal, no gap)."], "ground_state": {"method": "r²SCAN", "program": "dft", "energy_above_hull_meV_per_atom": 114, "band_gap_eV": 0.0, "band_gap_with_spin_orbit_eV": 0.0, "magnetic_order": "none"}, "notes_on_the_results": {"notes": ["HSE06 with spin–orbit coupling wasn't run, since so plain a metal would have no gap with it either.", "The remaining notes are on the crystal's structure and ground state.", "Another structure of this formula, a measured one (COD 1538588) in space group Fm-3m, lies 58 meV per atom below the crystal."]}, "run_times": {"this_property": ["HSE06 single point with band energies (8 atoms, 175 k-points, bands at 10 k-points): 29 s on 16 vCPUs (Intel Xeon)."]}}